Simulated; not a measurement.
{"formula": "Ni6Rh5Pt", "space_group": "Immm", "property": "magnetocrystalline anisotropy and orbital moments", "method": {"name": "r²SCAN with spin–orbit coupling, in the projected form, by second variation, summed by tetrahedra, without the spins' canting", "program": "dft", "known_error": "On 20 ferromagnetic metals in our tests, given their measured structures and orders, it had the measured easy direction for 16 and the anisotropy constant within a factor of two for 10, but another order can reverse its sign. r²SCAN has no unique form for spins that can tilt. On 60 random magnets with small cells, in the DFT code but with smearing, older PAW data and coarser k-meshes, the spin–orbit part in its multicollinear form, which we trust less, differed from the projected form's by a median of 21%, and had the other sign for 6."}, "notes": ["The anisotropy field is 2K/M, the magnetic hardness is √(K/μ₀M²), and the bound on the energy product is for a coercivity as large as that field.", "With so heavy an element, second variation can be a third off a self-consistent result.", "The anisotropy is for 0 K, and includes the dipolar energy. We haven't tested the orbital moments against measurements.", "An element's sites are numbered as they come in the structure.", "The remaining notes are on the crystal's structure and ground state.", "The magnetic orders were compared without spin–orbit coupling, which is strong on Rh, and can change which is lowest.", "r²SCAN can give a metal moments that are too large, or that the real one lacks, and can choose the wrong order."], "structure": {"cell": {"a": 3.723, "b": 7.249, "c": 11.176}, "sites": [["Ni", "4g", 0, 0.2488, 0], ["Ni", "8l", 0, 0.2506, 0.3328], ["Rh", "2b", 0, 0.5, 0.5], ["Rh", "4i", 0, 0, 0.1662], ["Rh", "4j", 0.5, 0, 0.33], ["Pt", "2c", 0.5, 0.5, 0]], "relaxed_in": "r²SCAN", "starting_structure": "a calculated one from the Alexandria database"}, "values": {"anisotropy_constant_MJ_per_m3": 3.05, "anisotropy_energy_meV_per_magnetic_atom": 0.26, "easy_axis": "b", "hard_axis": "a", "direction_is_clear_of_the_k_point_error": true, "anisotropy_field_T": 9.3, "magnetic_hardness_parameter": 2.38, "bound_on_the_energy_product_kJ_per_m3": 134, "spin_magnetisation_T": 0.82, "orbital_moments_μB": {"spins along b": {"Ni1": 0.065, "Ni2": 0.068, "Rh1": 0.063, "Rh2": 0.067, "Rh3": 0.071, "Pt": 0.102}, "spins along c": {"Ni1": 0.039, "Ni2": 0.053, "Rh1": 0.07, "Rh2": 0.075, "Rh3": 0.077, "Pt": 0.14}}}, "ground_state": {"method": "r²SCAN", "program": "dft", "energy_above_hull_meV_per_atom": 38, "magnetic_order": "ferromagnetic"}, "notes_on_the_results": {"notes": ["Spin–orbit coupling is added to the collinear state by second variation. In r²SCAN the spin moments within atomic spheres are Ni1 1.01, Ni2 1.02, Rh1 0.94, Rh2 0.97, Rh3 0.91, Pt 0.40 μB. The magnetic atoms are taken to be those of Ni1, Ni2, Rh1, Rh2 and Rh3.", "The easiest direction is b. Spins along c cost 0.261 meV per magnetic atom more, and along a, the hardest, 0.317. The barrier between the first two is K = 3.05 MJ/m³, to within about 0.15 from the k-points and how they are summed.", "In meV per magnetic atom, the energy along c less that along b is made of +0.277 from spin–orbit coupling in second variation with smearing, −0.016 from removing the smearing and +0.000 from the dipolar fields between the atoms (without a sample's shape). Half the change in each element's spin–orbit energy is Ni −0.100, Rh +0.411, Pt −0.026. That splits what two elements cause together equally between them, and would add up to the first part if second order were exact.", "Orbital moments are means over a site's atoms, projected on orthogonalised (Löwdin) atomic orbitals, in second variation, and positive where parallel to the atom's spin.", "The dipolar part is summed over the spin density of the run without spin–orbit coupling. It leaves out each atom's field on itself, taking an atom to be all the points that lie nearest to it.", "In its projected form, r²SCAN sees the spin density only along the direction that is being tested, so a tilt of the spins away from that direction has no exchange field. Symmetry lets the spins cant when they lie along some of these directions. The projected form leaves out the energy of that canting, which can exceed the whole anisotropy, and reverse its sign.", "The finest k-mesh has 3,000 points. The directions' energies are summed on it by tetrahedra, which have no smearing but converge more slowly with the k-mesh. The density, the spin and orbital moments and the elements' shares have a Gaussian smearing of 0.1 eV. The PAW data and the cutoff, of 627 eV, are the defaults of the DFT code."]}, "run_times": {"this_property": ["r²SCAN single point (12 atoms, 375 k-points, spin-polarised): 75 s on 8 vCPUs (Intel Xeon).", "NumPy and SciPy, dipolar sum over the spin density: 9 s on 8 vCPUs (Intel Xeon).", "r²SCAN single point with force-theorem magnetic anisotropy, continued from the converged state (12 atoms, 375 k-points, 3,000-point k-mesh for the non-self-consistent bands, spin-polarised): 13 min on 8 vCPUs (Intel Xeon).", "Together these used 1.9 vCPU-hours."]}}